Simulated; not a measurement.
{"formula": "Sr4OI6", "space_group": "P6_3mc", "property": "lattice thermal conductivity", "of": {"temperature_K": 600}, "method": {"name": "the phonons' Boltzmann equation with three-phonon, four-phonon and isotope scattering, and wave-like tunnelling between branches, on forces from r²SCAN+rVV10", "program": "The DFT code, phono3py 4.13 and FourPhonon 1.3, with our own scripts for the force constants", "known_error": "In our tests near 300 K, some in PBEsol, crystals that were too anharmonic for this method or had imaginary modes came out at 0.3 to 4 times the measured value."}, "notes": ["An element's sites are numbered in the order in which the structure lists them.", "Wavevectors q are in the reciprocal axes of the conventional cell.", "The values leave out spin–orbit coupling.", "The remaining notes are on the crystal's structure and ground state.", "The gap of a halide in r²SCAN+rVV10 is typically 25 to 35% too narrow, by our tests.", "With spin–orbit coupling a gap in r²SCAN+rVV10 is usually too narrow, so it needn't be nearer the real one than the gap without."], "caution": "Some of these results are doubtful; see the notes after them.", "structure": {"cell": {"a": 10.465, "c": 8.068}, "sites": [["Sr", "2b", "1/3", "2/3", 0], ["Sr", "6c", 0.2061, 0.7939, 0.3881], ["O", "2b", "1/3", "2/3", 0.2952], ["I", "6c", 0.1342, 0.8658, 0.01], ["I", "6c", 0.4649, 0.5351, 0.6948]], "relaxed_in": "r²SCAN+rVV10", "starting_structure": "a measured one from the Crystallography Open Database"}, "values": {"conductivity_W_per_m_K": null}, "ground_state": {"method": "r²SCAN+rVV10", "program": "dft", "energy_above_hull_meV_per_atom": 0, "magnetic_order": "none"}, "notes_on_the_results": {"notes": ["The conductivity isn't settled, since at 600 K the calculated widths of its phonons are on average 8.3% of their frequencies, and we trust this perturbation theory only up to 8%. The fitted force constants give no imaginary phonon.", "The solution itself came to 0.38 W/(m K), as a mean over directions. That and the figures below may be far off, and count as no values. In our tests, crystals that were too anharmonic mostly came out at 0.4 to 0.9 times their measured conductivities, but CuI at 4 times. The force constants were fitted to the forces in 64 randomly displaced supercells, with Born charges found by perturbation theory with r²SCAN.", "By direction, the solution came to 0.36 W/(m K) in the plane of a and b, and 0.41 along c.", "The heat capacity is 1.18 MJ/(m³ K). In displacements as large as classical thermal motion's, the cubic forces are 29% of the harmonic ones. The strongest bonds set that figure, which says little of a loosely held atom. Over all the modes, most of which carry little heat, the phonons' widths are on average 8.3% of their frequencies. Four-phonon collisions make 16% of the scattering of those that carry the heat.", "Half of the heat is carried by phonons below 23 cm⁻¹, and nine tenths below 77, in a spectrum that reaches 367 and whose widest gap runs from 179 to 329. Half is carried by free paths of over 7.7 nm, in modes that hold 0.59% of the heat capacity. Half is carried by phonons that are faster than 1.5 km/s, and half by those that live longer than 4.0 ps. These medians follow whichever modes still carry the heat, so more scattering can raise them.", "By frequency, in steps of 20 cm⁻¹ from zero, the shares of the heat are 40, 41, 6, 4, 3 and 2%, with 5% above 120. By branch, counted from the lowest at each wavevector, the first 6 carry 25, 24, 29, 3, 2 and 1%, and the other 60 together 17%.", "These are the 8 modes with the largest shares of the heat on this mesh of 343 wavevectors, each with its number of equivalent wavevectors, its frequency, speed and lifetime, and their joint share: branch 3 at q = (1/7, 0, 1/7), ×12, 23 cm⁻¹, 2.8 km/s, 6.9 ps, 7.7%; branch 3 at q = (1/7, 0, 0), ×6, 16 cm⁻¹, 3.0 km/s, 8.8 ps, 6.1%; branch 1 at q = (1/7, 0, 0), ×6, 8 cm⁻¹, 1.5 km/s, 30 ps, 5.5%; branch 2 at q = (1/7, 0, 1/7), ×12, 13 cm⁻¹, 1.7 km/s, 9.7 ps, 4.0%; branch 3 at q = (0, 0, 1/7), ×2, 18 cm⁻¹, 3.0 km/s, 12 ps, 3.5%; branch 1 at q = (1/7, 0, 1/7), ×12, 13 cm⁻¹, 1.5 km/s, 10 ps, 3.5%; branch 2 at q = (1/7, 0, 0), ×6, 9 cm⁻¹, 1.6 km/s, 17 ps, 3.3%; branch 3 at q = (1/7, 1/7, 1/7), ×12, 31 cm⁻¹, 2.3 km/s, 3.7 ps, 2.3%. The modes nearest Γ also stand for the longer waves that the mesh misses, so their shares, and those of the lowest frequencies, depend on the mesh. The four-phonon rates are sampled at random, so the lifetime and share of a mode that is scattered mostly that way can be far off.", "It would be 21% higher without four-phonon scattering, the same with one isotope of each element, and the same by relaxation times. Tunnelling between modes gives 45% of it, or 0.17 W/(m K), which is left out of the shares of the heat above. Our own correction for the longest sound waves, which phono3py's mesh samples poorly, gives 9% of the conductivity. In grains of 100 nm, whose walls scatter every phonon, it is 0.35 W/(m K), or 92% as much. That includes 0.17 W/(m K) of tunnelling, which was calculated again with the walls' scattering added to the modes' widths. Of the heat in those grains, tunnelling aside, half is carried below 24 cm⁻¹ and nine tenths below 84, and the lowest three branches carry 74%. With tunnelling, the conductivity within such a grain is 0.34 W/(m K) along a, 0.34 along b and 0.37 along c. Tunnelling isn't calculated again for the mean values without four-phonon scattering and with one isotope of each element, but is held at 0.17 W/(m K).", "By the fitted force constants, the lowest optical mode at Γ is 43 cm⁻¹, moving the atoms mostly perpendicular to c, with 57% of its kinetic energy on I (41% on I2 and 16% on I1) and 43% on Sr (38% on Sr1); and the lowest mode of the waves that double the cell, at M, is 23 cm⁻¹, moving the atoms mostly along c, with 69% of its kinetic energy on I (35% on I2 and 34% on I1) and 29% on Sr (21% on Sr2). Under 40 cm⁻¹ the fit can be off by tens of cm⁻¹, and can hide a weak instability. A mode can be low because its atoms are heavy, so these shares needn't show which atom is held most loosely.", "At 600 K its phonons are strongly damped. Heat then also shifts their frequencies, which is left out, and can change the value by a third or more.", "A separate calculation of its harmonic spectrum, by frozen waves, found no imaginary mode at its own wavevectors.", "The remaining notes are on the crystal's structure and ground state.", "The ground state's band edges weren't searched for again with spin–orbit coupling, so its gap with that may be too wide."]}, "run_times": {"this_property": ["Drawing of randomly displaced supercells: 1 s on 4 vCPUs (AMD EPYC).", "r²SCAN+rVV10 single point, 68 runs: from 14 s (88 atoms, 1 k-point) to 61 s (110 atoms, 4 k-points) on 16 vCPUs (AMD EPYC), summing to 31 min.", "r²SCAN DFPT permittivity and Born charges with their ground state (22 atoms, 3×3×3 k-mesh, further k-points of its own for the field's response): 38 s on 16 vCPUs (AMD EPYC).", "phono3py and FourPhonon, phonon Boltzmann transport with three-phonon scattering and randomly sampled four-phonon processes, after a fit of force constants to given forces (22 atoms, 343 three-phonon q-points): 2.4 min on 16 vCPUs (AMD EPYC).", "Together these used 9.0 vCPU-hours."]}}